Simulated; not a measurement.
{"formula": "SrRuAsF", "space_group": "P4/nmm", "property": "orbital make-up of the electronic states", "method": {"name": "r²SCAN, with Löwdin's projections of the states", "program": "our DFT code", "known_error": "In our tests on 61 crystals, our DFT code and VASP agreed within 0.05 eV on a centre and 1 point on a share nine times in ten, but another choice of orbitals often changes a share by 10 to 60% of itself, and typically moves a centre by 0.1 eV, or by 0.3 for an early metal's d and 0.7 for a metal's p."}, "notes": ["Our DFT code projects the states on free atoms' orbitals, made orthogonal by Löwdin's method, and our own script averages over energy, so counts and shares are approximate.", "A shell's centre is the mean energy of the middle 80% of its filled states, over all its element's atoms, and its marks are the means around their 10% and 90% points. Its count includes its share of the bonds, so a formally empty shell has one too.", "What a shell has below the lowest energy that is counted, as in the 2s bands of N, O and F, is left out, so its count can be short.", "Energies are from the Fermi level, and states are counted down to −12 eV, or −17 for As 4s. A shell may have gaps between its marks, so its centre is a mean and needn't be a level. Weight in a distant band can pull a mark far out, and the centre too.", "Densities of states are of both spins, and are converged to about 5%, except beside narrow peaks and in dips. Those at the Fermi level are averaged over about 0.1 eV, so beside a steep edge they take in its tail.", "The rest of the states lies in shells that aren't named, such as most elements' outer s, or in no orbital, as between the atoms. Most metals' empty p shells aren't projected on, so their neighbours' counts and shares take in part of that weight.", "The empty d shell of Sr is projected on for the shares, and not for the counts.", "The d shell of Sr is wide enough to take in part of the neighbours' states, so its weight at the Fermi level can be too high."], "structure": {"origin_choice": 2, "cell": {"a": 4.126, "c": 8.619}, "sites": [["Sr", "2c", 0.25, 0.25, 0.3402], ["Ru", "2a", 0.75, 0.25, 0], ["As", "2c", 0.25, 0.25, 0.8514], ["F", "2b", 0.75, 0.25, 0.5]], "relaxed_in": "r²SCAN", "starting_structure": "a calculated one from the Alexandria database"}, "values": {"filled_shells": {"Ru 4d": {"electrons_per_atom": 7.5, "centre_eV": -2.29, "lower_mark_eV": -4.9, "upper_mark_eV": -0.6}, "As 4s": {"electrons_per_atom": 1.6, "centre_eV": -11.61, "lower_mark_eV": -12.1, "upper_mark_eV": -7.4}, "As 4p": {"electrons_per_atom": 3.7, "centre_eV": -3.81, "lower_mark_eV": -5.3, "upper_mark_eV": -1.5}, "F 2p": {"electrons_per_atom": 5.8, "centre_eV": -6.59, "lower_mark_eV": -7.1, "upper_mark_eV": -6.0}}, "states_at_the_fermi_level_per_eV_per_atom": 0.2, "mean_states_per_eV_per_atom_in_ranges_from_the_fermi_level": {"−1.5 to 0 eV": 0.64, "−0.3 to 0 eV": 0.3, "0 to 0.3 eV": 0.17, "0 to 1.5 eV": 0.18}, "shares_at_the_fermi_level_percent": {"Ru 4d": 74, "As 4p": 14, "Sr 4d": 7, "the rest": 4}, "states_at_the_fermi_level_per_eV_per_atom_of_its_element": {"Sr 4d": 0.057, "Ru 4d": 0.59, "As 4s": 0.002, "As 4p": 0.11, "F 2p": 0.002}}, "ground_state": {"method": "r²SCAN", "program": "our DFT code", "energy_above_hull_meV_per_atom": 0, "magnetic_order": "none"}, "notes_on_the_results": {"notes": ["Within 1.5 eV of the Fermi level the density of states, per eV and atom and averaged over about 0.1 eV, is highest (0.98) at −1.05 eV. It stays above half of that from −1.53 to −0.33 eV, which reaches beyond those 1.5 eV. Within 1.5 eV of the Fermi level it is lowest (0.12) at +0.45 eV."]}, "run_times": {"this_property": ["Our DFT code, r²SCAN single point with density of states, 2 runs (8 atoms, 324 k-points, 2,048-point k-mesh for the density of states): 13 s each on 16 vCPUs (AMD EPYC).", "Of these, the runs added for the analysis of the shells (methods run: r²SCAN) used 3.5 vCPU-minutes.", "Of these, the runs added for the analysis of the Fermi level (methods run: r²SCAN) used 3.5 vCPU-minutes.", "A calculation may also rest on runs that weren't added for it."]}}